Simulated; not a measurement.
{"formula": "ZnC2S2O6F6", "space_group": "R-3", "property": "spin–orbit splittings at the band edges", "method": {"name": "r²SCAN with spin–orbit coupling", "program": "dft", "known_error": "In our tests on 11 semiconductors with no atom heavier than tellurium, r²SCAN's split-off energies were typically 5% under the measured ones (in Carrier and Wei, arXiv:cond-mat/0403409), while its gaps are usually too narrow, and its spin splittings have had only one test against measurement (Sakano et al., arXiv:1205.3005)."}, "notes": ["The bands, and so the gap, were made self-consistent with spin–orbit coupling, with no atom moved.", "The crystal has an inversion, which with time reversal keeps every level twofold, so no band's spins are split.", "Coordinates of k are in the reciprocal axes of the conventional cell.", "The remaining notes are on the crystal's structure and ground state.", "The gap in r²SCAN+rVV10 is typically 20 to 30% too narrow, by our tests."], "values": {"r²SCAN_gap_without_the_coupling_eV": 6.73, "r²SCAN_gap_with_the_coupling_eV": 6.73, "valence_top_at": "zone-boundary point k = (0, 0.5, 1)", "conduction_bottom_at": "Γ", "valence_spin_splitting_meV": 0, "valence_spin_splitting_coefficient_α_eV_Å": 0, "conduction_spin_splitting_meV": 0, "conduction_spin_splitting_coefficient_α_eV_Å": 0}, "structure": {"cell": {"a": 4.868, "c": 30.664}, "sites": [["Zn", "3a", 0, 0, 0], ["C", "6c", 0, 0, 0.2212], ["S", "6c", 0, 0, 0.2814], ["O", "18f", 0.0311, 0.39, 0.3738], ["F", "18f", 0.0212, 0.2675, 0.2068]], "relaxed_in": "r²SCAN+rVV10", "starting_structure": "a calculated one from the Materials Cloud three-dimensional crystals database, as copied in the data set Massive Atomic Diversity"}, "ground_state": {"method": "r²SCAN+rVV10", "program": "dft", "energy_above_hull_meV_per_atom": 127, "magnetic_order": "none"}, "notes_on_the_results": {"notes": ["Without the coupling, neither edge is a threefold level that lies clear of the other bands, so no split-off energy is given."]}, "run_times": {"this_property": ["r²SCAN single point (17 atoms, 49 k-points): 6 s on 4 vCPUs (AMD EPYC).", "r²SCAN single point (17 atoms, 242 k-points): 7 s on 16 vCPUs (AMD EPYC).", "r²SCAN single point with band energies (17 atoms, 49 k-points, bands at 69 k-points): 8 s on 16 vCPUs (AMD EPYC).", "r²SCAN single point with band energies (17 atoms, 49 k-points, bands at 10 k-points): 4 s on 4 vCPUs (AMD EPYC).", "r²SCAN+SOC single point with band energies (17 atoms, 49 k-points, with a search for the band edges over many further k-points): 14 s on 16 vCPUs (AMD EPYC).", "Together these used 8.4 vCPU-minutes."]}}